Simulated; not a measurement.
{"formula": "Zn2ZrF8", "space_group": "C2/m", "property": "band gap under pressure", "method": {"name": "r²SCAN, from cells of slightly less and more volume with the shape and atoms relaxed, at 0 K", "program": "dft", "known_error": "In our tests of r²SCAN on nine mostly stiff crystals without moments, the gap's dE/d ln V was on average 1.0 eV from the measured one and its dE/dP 7 meV per GPa, though a soft crystal's error per GPa can be many times that."}, "notes": ["The remaining notes are on the crystal's structure and ground state.", "The gap of a halide in r²SCAN is typically 25 to 35% too narrow, by our tests."], "caution": "Some of these results are doubtful; see the notes after them.", "values": {"gap_slope_with_pressure_meV_per_GPa": 22.3, "gap_slope_with_log_volume_eV": -1.48, "least_direct_gap_slope_with_log_volume_eV": -0.69, "hydrostatic_bulk_modulus_GPa": 66.1}, "structure": {"cell": {"a": 9.373, "b": 6.984, "c": 4.269, "beta": 93.48}, "sites": [["Zn", "4i", 0.3813, 0, 0.7248], ["Zr", "2a", 0, 0, 0], ["F", "4i", 0.1735, 0, 0.7431], ["F", "4i", 0.4041, 0, 0.2419], ["F", "8j", 0.1009, 0.2109, 0.2482]], "relaxed_in": "r²SCAN", "starting_structure": "a calculated one from the Alexandria database"}, "ground_state": {"method": "r²SCAN", "program": "dft", "energy_above_hull_meV_per_atom": 71, "band_gap_eV": 5.36, "magnetic_order": "none"}, "notes_on_the_results": {"notes": ["With 2% less and more volume (steps of 0.02 in ln V), and the shape and atoms relaxed, the pressure changes by +1.36 and −1.29 GPa, which is a bulk modulus of 66.1 GPa. Each 1% of volume changes a by 0.46%, b by 0.18% and c by 0.31%, and the angles too.", "The r²SCAN gap changes by +31 meV when squeezed and by −28 meV when stretched, so dE/d ln V is −1.48 eV and dE/dP is 22.3 meV per GPa.", "The least direct gap changes by +14 meV when squeezed and by −14 meV when stretched, so its dE/d ln V is −0.69 eV and its dE/dP is 10.5 meV per GPa.", "A slope of under 1 eV in the volume is within the method's error, so even its sign is unsure."]}, "run_times": {"this_property": ["r²SCAN relaxation in a fixed cell, 9 runs (11 atoms, 288 k-points): from 6 s (3 steps) to 16 s (4 steps) on 16 vCPUs, summing to 94 s.", "r²SCAN single point with band energies, 3 runs (11 atoms): from 10 s (72 k-points, bands at 46 k-points) to 14 s (72 k-points, bands at 82 k-points) on 4 vCPUs (AMD EPYC), summing to 37 s.", "Together these used 28 vCPU-minutes."]}}